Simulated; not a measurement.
{"formula": "Mg2Pd5P", "space_group": "Pbam", "property": "plasma frequency and Fermi velocity", "method": {"name": "r²SCAN", "program": "The DFT code and BoltzTraP2 26.3.1", "known_error": "In our tests on 28 metals, its plasma frequencies missed the measured ones by 13% in the median and were mostly too high, most of all in the magnets Fe and FeSn, at 1.7 and 2.6 times the measured."}, "notes": ["BoltzTraP2 interpolated the bands from 1020 irreducible k-points. The sums over the Fermi surface are at 300 K, without spin–orbit coupling. The plasma frequency is Drude's, unscreened. All electrons are taken to have one mean free path λ, which isn't calculated. Correlations that make electrons heavier are left out."], "values": {"plasma_frequency_eV": 3.52, "rms_fermi_velocity_1e5_m_per_s": 4.37, "resistivity_times_mean_free_path_1e-16_ohm_m2": 18.8, "lowest_plasma_frequency_eV": 3.03, "highest_plasma_frequency_eV": 3.95, "resistivity_times_mean_free_path_along_best_axis_1e-16_ohm_m2": 14.7, "resistivity_times_mean_free_path_along_worst_axis_1e-16_ohm_m2": 26.7}, "structure": {"cell": {"a": 5.476, "b": 10.475, "c": 4.095}, "sites": [["Mg", "4g", 0.1556, 0.1468, 0], ["Pd", "2b", 0, 0, 0.5], ["Pd", "4g", 0.178, 0.4026, 0], ["Pd", "4h", 0.0793, 0.7292, 0.5], ["P", "2d", 0, 0.5, 0.5]], "relaxed_in": "r²SCAN", "starting_structure": "a calculated one from the Alexandria database"}, "ground_state": {"method": "r²SCAN", "program": "dft", "energy_above_hull_meV_per_atom": 16, "magnetic_order": "none"}, "notes_on_the_results": {"notes": ["The plasma frequency is 3.95 eV along a, 3.53 along c and 3.03 along b, with a root mean square of 3.52. On their own k-mesh, these sums have 0.36 states per eV and atom at the Fermi level.", "The resistivity times λ is 14.7 × 10⁻¹⁶ Ω m² along a, 18.5 along c and 26.7 along b, with a harmonic mean of 18.8."]}, "run_times": {"this_property": ["r²SCAN single point with band energies, 8 runs (16 atoms, 192 k-points): from 10 s (bands at 64 k-points) to 35 s (bands at 320 k-points) on 16 vCPUs (AMD EPYC), summing to 3.5 min.", "BoltzTraP2, band interpolation and Boltzmann transport, 4 runs (16 atoms): from 3 s (6 bands, 64 irreducible k-points) to 8 s (8 bands, 1,020 irreducible k-points) on 4 vCPUs (Intel Xeon), summing to 18 s.", "Together these used 58 vCPU-minutes."]}}